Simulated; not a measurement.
{"formula": "U2Fe12P7", "space_group": "P-6", "property": "electric field gradients and quadrupole couplings", "method": {"name": "r²SCAN", "program": "dft", "known_error": "In our tests on 74 crystals, none a known magnet or with a U, 83 quadrupole couplings lay typically 10% from the measured ones, but small ones can be far off, and in four salts with nearly degenerate d orbitals Fe's Mössbauer splittings were mostly 1.6 to 3 times too large."}, "notes": ["The gradients are for atoms at rest. Vzz is the tensor's principal value of largest size. A site's number counts its element's sites in the structure's order.", "Spin–orbit coupling is left out, which can move the gradients at and beside U. In our tests it moved some heavy elements' by next to nothing, and Bi's in Bi₂Se₃ by over half.", "The gradients are those of the magnetic state, whose order, uneven filling of the orbitals or slight distortion can give a site a gradient or an asymmetry that the structure's symmetry forbids. Where it makes a site's atoms differ, the largest is given.", "The remaining notes are on the crystal's structure and ground state.", "r²SCAN puts the magnetic metals Cr, Fe and Co too low in energy beside many of their compounds, so one that has been made can seem unstable, most of all where that element is among its competing phases.", "A partly filled 5f shell has several states in r²SCAN, and a calculation can end in one that is up to 0.1 eV per atom above the lowest, with another gap and another ranking of the magnetic orders. In our tests, r²SCAN's volumes for metals with moments on uranium ran from 4% too small to 7% too large.", "DFT can miss strong correlation in the 5f bands of uranium, so the real states at the Fermi level may be quite different.", "r²SCAN can give a metal moments that are too large, or that the real one lacks, and can choose the wrong order."], "caution": "Some of these results are doubtful; see the notes after them.", "values": {"sites": {"U1": {"Vzz_1e21_V_per_m2": null}, "U2": {"Vzz_1e21_V_per_m2": null}, "Fe1": {"Vzz_1e21_V_per_m2": -2.03, "asymmetry": 0.88, "Vzz_axis": "at right angles to c (towards a neighbouring P)"}, "Fe2": {"Vzz_1e21_V_per_m2": -1.19, "asymmetry": 0.24, "Vzz_axis": "at right angles to c"}, "Fe3": {"Vzz_1e21_V_per_m2": -1.35, "asymmetry": 0.27, "Vzz_axis": "at right angles to c"}, "Fe4": {"Vzz_1e21_V_per_m2": -6.9, "asymmetry": 0.94, "Vzz_axis": "at right angles to c (towards a neighbouring P)"}, "P1": {"Vzz_1e21_V_per_m2": 5.03, "asymmetry": 0.0}, "P2": {"Vzz_1e21_V_per_m2": -1.79, "asymmetry": 0.34}, "P3": {"Vzz_1e21_V_per_m2": 1.07, "asymmetry": 0.52}}}, "structure": {"cell": {"a": 8.986, "c": 3.639}, "sites": [["U", "1a", 0, 0, 0], ["U", "1d", "1/3", "2/3", 0.5], ["Fe", "3j", 0.0992, 0.4, 0], ["Fe", "3j", 0.3907, 0.2077, 0], ["Fe", "3k", 0.0496, 0.7735, 0.5], ["Fe", "3k", 0.5475, 0.1131, 0.5], ["P", "1e", "2/3", "1/3", 0], ["P", "3j", 0.0732, 0.6377, 0], ["P", "3k", 0.2667, 0.0439, 0.5]], "relaxed_in": "r²SCAN", "starting_structure": "a calculated one from the Materials Project"}, "ground_state": {"method": "r²SCAN", "program": "dft", "energy_above_hull_meV_per_atom": 13, "magnetic_order": "ferrimagnetic", "kind_of_order_is_decided_in_this_method": false}, "notes_on_the_results": {"notes": ["In 10²¹ V/m², Vzz comes out as +0.86 (asymmetry 0.00) at U1 and −1.03 (asymmetry 0.00) at U2. That isn't given as a value, since the f shell may be partly filled, and this calculation can't be relied on for which of its orbitals are filled.", "By Löwdin's projections, Fe1's d orbitals hold 6.97 electrons, and dxy + dx²−y² − (dxz + dyz)/2 − dz² is −0.03, with z along the axis of Vzz; Fe3's d orbitals hold 7.05 electrons, and dxy + dx²−y² − (dxz + dyz)/2 − dz² is −0.04, with z along the axis of Vzz; Fe4's d orbitals hold 6.80 electrons, and dxy + dx²−y² − (dxz + dyz)/2 − dz² is −0.21, with z along the axis of Vzz. These counts move charge from anions to cations, so they compare only between sites with like neighbours, and to about 0.03 electron. A positive imbalance makes Vzz more positive, but uneven p orbitals, which aren't counted, often outweigh it.", "At P1, P2 and P3, a coarser mesh of k-points may change the gradient by up to a quarter, or by 0.04 × 10²¹ V/m² where it is small.", "Where the asymmetry is near 1, Vzz's sign and axis say little.", "The remaining notes are on the crystal's structure and ground state.", "The ground state's moments on uranium are the spins alone, without the orbital moments that spin–orbit coupling brings. The real moments on uranium, and their order, may be quite different, and in many such metals they vanish.", "The magnetic order is undecided, since the lowest states are too close to rank with confidence."]}, "run_times": {"this_property": ["r²SCAN single point with electric field gradients (21 atoms, 882 k-points, spin-polarised): 6.7 min on 16 vCPUs (AMD EPYC).", "r²SCAN single point with electric field gradients (21 atoms, 504 k-points, spin-polarised): 7.8 min on 32 vCPUs (AMD EPYC).", "r²SCAN single point (21 atoms, 504 k-points, spin-polarised): 8.6 min on 32 vCPUs (AMD EPYC).", "Together these used 11 vCPU-hours."]}}